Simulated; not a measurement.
{"formula": "La(HCO2)3", "space_group": "R3m", "property": "spontaneous polarisation and its reversal", "method": {"name": "r²SCAN, with a search for a non-polar structure from which the Berry phase could be followed, at 0 K", "program": "The DFT code, with our own scripts for that search", "known_error": "The error of these figures isn't known, since our tests against measurement counted no such run."}, "notes": ["References were sought only in the crystal's primitive cell. An antipolar order that needs a larger cell wasn't tried, and could lie far lower, even below the crystal.", "The search can miss a real ferroelectric, as in our tests it did NaNO₂, which reverses by turning its groups.", "The remaining notes are on the crystal's structure and ground state.", "The gap in r²SCAN is typically 20 to 30% too narrow, by our tests."], "caution": "Some of these results are doubtful; see the notes after them.", "values": {"spontaneous_polarisation_μC_per_cm2": null, "switching_barrier_upper_bound_meV_per_atom": null, "polar_well_depth_upper_bound_meV_per_atom": null, "ideal_switching_field_upper_bound_MV_per_cm": null}, "structure": {"cell": {"a": 10.729, "c": 4.171}, "sites": [["La", "3a", 0, 0, 0], ["H", "9b", 0.1616, 0.8384, 0.4569], ["C", "9b", 0.1805, 0.8195, 0.2071], ["O", "9b", 0.135, 0.865, 0.9861], ["O", "9b", 0.248, 0.752, 0.1638]], "relaxed_in": "r²SCAN", "starting_structure": "a calculated one from the Materials Project"}, "ground_state": {"method": "r²SCAN", "program": "dft", "energy_above_hull_meV_per_atom": 123, "magnetic_order": "none"}, "notes_on_the_results": {"notes": ["This run failed a check, so its figures are only in these notes, as calculated, and aren't given as values. The non-polar structure that was found is so distant that, without a firm path to it, it says little of the polar well.", "No polarisation or barrier is given. The reference is a non-polar structure halfway to the reversed crystal, but it has no gap, or one under 0.15 eV, in r²SCAN (whose gaps are usually too narrow). Each atom is taken straight to a nearby place of its kind in the reversed copy, so routes on which a group turns far, and most on which layers slide, aren't tried.", "Relaxed with its symmetry held, the reference has space group R-3m, and came out 1050 meV per atom above the crystal.", "With its own axes and origin, it has a = 11.993 Å and c = 5.03 Å, with La at 3a (0, 0, 0), H at 9e (0.5, 0, 0), C at 9d (0.5, 0, 0.5) and O at 18h (0.1109, 0.8891, 0.8174).", "The reference lies so high that it says little of how firmly the crystal is polar, and no depth is given for the polar well.", "The search found only far references, which take a large shear, or a shift of over 1.2 Å for some atom or 0.56 Å as a root mean square. A real crystal may well not switch by so long a route."]}, "run_times": {"this_property": ["r²SCAN relaxation (13 atoms, 112 k-points, 11 steps): 47 s on 4 vCPUs (Intel Xeon).", "r²SCAN relaxation, 2 runs (13 atoms, 2 steps): 4 s (200 k-points) and 9 s (490 k-points) on 16 vCPUs.", "Together these used 6.6 vCPU-minutes."]}}